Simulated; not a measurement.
{"series": "Guests put into the same voids of amorphous Ni₅₀Zr₅₀, in which only the guest changes", "guest": "Nb", "host": "amorphous Ni₅₀Zr₅₀", "what": "One extra Nb atom, put in turn into each cell's roomiest void and the roomiest that lies 4.5 Å or more from that, and the lowest way that was found out of the place in which it comes to rest. That can be the site of a host atom, which it has pushed away. These are single hops, often uphill or with neighbours moving too, and not a path across the film.", "method": "Plane-wave PAW DFT in our DFT code, in neutral cells at the host's own lattice, with a Gaussian smearing of 0.1 eV and no vibrational terms. r²SCAN relaxed the atoms to about 0.025 eV/Å, and ran climbing-image elastic bands to 0.06, at the one k-point (¼, ¼, ¼) and without the program's default test that a top has only one unstable direction. Its energies are single points with a search for lower electronic states, on a shifted 2×2×2 mesh, with a smooth cutoff centred on 510 eV, and are extrapolated to no smearing. PBEsol and RPBE have the same structures, scaled to the host's volume in that functional, with no relaxation or search of their own, so a very low barrier can come out negative. They start from r²SCAN's state, or for a foreign guest from V to Ni afresh, with a moment on it.", "search": "The learned potential PET-MAD-S 1.6 let the guest fall, up to six times, to any lower state that it found within 2 Å or behind a barrier under 0.3 eV. It then pulled it in up to 16 directions until it rested in a well 2 Å or more away, and relaxed up to six of those paths. r²SCAN ran up to four of the lowest. From r²SCAN's start, another learned potential then made bands to up to 32 points around the guest, and r²SCAN ran up to three of the lowest. Where r²SCAN met a lower start, both searches proposed again from there, for up to six rounds in all. r²SCAN's lowest band from the last start that moves the guest 1.8 Å or more is given, with any that ends in a well preferred. In 2 of the voids a like guest's result pointed to a much lower path or site, so its path, or its whole structure with this guest in its place, was tried too, with more rounds from any lower start. ", "definitions": "The solution energy is the cell's with the guest, less the host's and that of an atom of the guest's element. Where the host relaxed to a lower state once the guest was taken out, that state is the reference (host_settled_by_eV). The barrier is the path's top over its start, and the top over the element is the sum of those two. Any settling of the glass along the path counts in its top and end. An element's reference is its crystal, relaxed in each functional: body-centred cubic Nb. A rate is (kT/h) exp(−barrier/kT), with that prefactor assumed, for a guest that is already at the start. It ignores the hop back, and so is no rate of diffusion. Neighbours lie within 0.45 Å of the sum of the two covalent radii. Charges and volumes are Bader's, and are null where the program warned of unstable basins at or beside the guest, and for Be, whose charges proved erratic. Moments are Hirshfeld's, and in a host that is otherwise no magnet a small one on the cell alone may be an artefact. atoms_near lists those within 3.6 Å of the guest, by their x, y and z from it in Å. band is at the one k-point, and gives each image's distance of the guest from its start in Å, and its energy in eV. Of the other bands, an unfinished one was usually stopped as too high, so its top is no saddle, and one to no well ends under 0.05 eV below its top. band's_warnings are the program's own codes. estimated_change_at_a_relaxed_volume_eV comes from the pressures and the bulk modulus, and isn't included in any value.", "lab_check": "This missed its check. In 16 scored cases in glasses of metals alone, the main method's mean barrier was on average 48% from the measured activation energy of diffusion (Hahn et al., 1987; Dörner and Mehrer, 1991; Sharma et al., 1994; Faupel et al., 2003; Rigoni et al., 2024), and too low in all, where our mark was 20%. So these single hops' barriers and rates shouldn't be taken for those of long-range diffusion. Changes between guests in one glass were off by a mean of 0.18 eV, or 65% of their measured size, and 8 of the 8 over 0.3 eV had the right sign. Ag's mean barrier in CuZr was 32% over a doubtful measurement that we had set aside beforehand. No solution energy was checked.", "known_errors": "Sites differ, so in nitrides and carbides a case's mean solution energy has a standard error of about 0.24 eV (34% of its typical size), and its mean barrier one of 0.23 eV (18%). In other hosts those are 0.16 eV (26%) and 0.18 eV (16%). A missed path leaves a barrier too high, and a missed site leaves a solution energy too high and usually its barrier too low. A settling of the glass that no run exposed counts as binding, and leaves a solution energy too low. The later rounds of the search lowered the first round's top by over 0.1 eV in 161 of 791 voids. In 5% of hops the motion across the top is chiefly the host's, so the barrier of the guest's own step may differ. In 15 cases, a search twice as hard from another seed moved 90 solution energies by a mean of 0.24 eV (31% of their mean size): 22 down and 14 up by over 0.1 eV, and at worst by 2.0. It moved 88 barriers by a mean of 0.29 eV (22% of their mean size): 22 down and 24 up by over 0.1 eV, and at worst by 2.5. It moved those 15 cases' mean barriers by a mean of 0.16 eV (12% of their mean size). Going from the one k-point to the mesh moved 1309 barriers of voids and vacancies by a mean of 0.05 eV (5% of their mean size), and a 3×3×3 mesh then moved 16 voids' barriers by a mean of 0.02 eV (1% of their mean size). VASP's r²SCAN, on the same structures, differed from 23 barriers by a mean of 0.005 eV (0.5% of their mean size). The test of a top's order left 13 voids' barriers unchanged, 12 of them in metallic glasses. Three more, in trial cells of nitrides, gave no comparison, as the repeat found a lower start. No larger cell was tried.", "the_host": {"cells": "3 periodic cells with no surface, chosen from four or five for a low energy and no strong Bragg peak, though so small a cell can be partly ordered or demixed. Learned potentials quenched them from the melt (NEP89, under 1 GPa, at about 1, 20 and 30 K/ps). The learned PET-MAD-S 1.6 annealed each briefly and kept whichever of 380 or more local disturbances, swaps of unlike atoms among them, lowered it, and r²SCAN relaxed it to about zero stress. Such a glass can still settle further, and a deposited film can be more porous, less pure or crystalline.", "atoms_in_a_cell": {"Ni": 50, "Zr": 50}, "in_r²SCAN_without_spin": {"density_g_cm3": 7.52, "one_cell's_rough_bulk_modulus_GPa": 140, "states_at_the_Fermi_level_per_eV_and_atom": 0.84, "mean_Bader_charges_e": {"Ni": -1.28, "Zr": 1.28}}}, "over_the_voids": {"solution_energy_eV": {"count": 6, "mean": {"r²SCAN": 0.64, "PBEsol": 0.67, "RPBE": 0.66}, "r²SCAN's_range": [0.08, 1.26], "r²SCAN's_standard_error": 0.17, "methods'_agreement_beyond_0.05_eV": {"on_each_member's_sign": {"agree": 6, "disagree": 0}, "on_each_pair's_order": {"agree": 15, "disagree": 0}}}, "barrier_eV": {"count": 6, "mean": {"r²SCAN": 1.02, "PBEsol": 0.9, "RPBE": 0.88}, "r²SCAN's_range": [0.72, 1.37], "r²SCAN's_standard_error": 0.1, "methods'_agreement_beyond_0.05_eV": {"on_each_member's_sign": {"agree": 6, "disagree": 0}, "on_each_pair's_order": {"agree": 13, "disagree": 0, "too_close_to_tell": 2}}}, "top_over_the_element_eV": {"count": 6, "mean": {"r²SCAN": 1.66, "PBEsol": 1.57, "RPBE": 1.54}, "r²SCAN's_range": [1.08, 1.99], "r²SCAN's_standard_error": 0.13, "methods'_agreement_beyond_0.05_eV": {"on_each_member's_sign": {"agree": 6, "disagree": 0}, "on_each_pair's_order": {"agree": 12, "disagree": 1, "too_close_to_tell": 2}}}}, "voids": [{"cell": 1, "solution_energy_eV": {"r²SCAN": 0.08, "PBEsol": 0.13, "RPBE": 0.19}, "barrier_eV": {"r²SCAN": 1.0, "PBEsol": 0.95, "RPBE": 0.87}, "top_over_the_element_eV": {"r²SCAN": 1.08, "PBEsol": 1.08, "RPBE": 1.06}, "end_over_start_eV": {"r²SCAN": 0.51, "PBEsol": 0.47, "RPBE": 0.45}, "barrier_in_VASP_on_the_same_structures_eV": {"r²SCAN": 1.01}, "log10_of_the_hop's_rate_per_s": {"100 °C": {"r²SCAN": -0.6, "PBEsol": 0.0, "RPBE": 1.2, "spread": 1.8}, "400 °C": {"r²SCAN": 5.7, "PBEsol": 6.0, "RPBE": 6.7, "spread": 1.0}}, "in_r²SCAN": {"start's_distance_from_the_void_Å": 1.1, "at_the_start": {"neighbours": {"Ni": {"count": 6, "shortest_Å": 2.37, "mean_Å": 2.64}, "Zr": {"count": 9, "shortest_Å": 2.86, "mean_Å": 3.31}}, "charge_e": 0.59, "volume_Å³": 16.9, "moment_μB": 0.0, "atoms_near": "Ni -2.20 -0.49 0.74; Ni 2.03 0.01 -1.23; Ni -0.71 -2.50 -0.39; Ni -2.04 1.19 -1.25; Ni -0.68 0.01 2.74; Zr 1.99 -0.06 2.06; Ni 0.47 2.38 1.73; Zr -0.14 3.03 -0.88; Zr -0.15 0.64 -3.12; Zr -2.16 1.87 1.62; Zr 2.29 -2.40 0.26; Zr -0.38 -2.58 2.12; Zr -2.54 -1.42 -1.74; Zr 1.07 -2.21 -2.37"}, "host_atoms_displaced_over_1_Å_at_the_start": {"Zr": 1}, "rise_in_the_cell's_pressure_on_insertion_GPa": 1.53, "estimated_change_at_a_relaxed_volume_eV": {"solution_energy": -0.08, "barrier": -0.02}, "at_the_top": {"neighbours": {"Ni": {"count": 4, "shortest_Å": 2.35, "mean_Å": 2.62}, "Zr": {"count": 7, "shortest_Å": 2.81, "mean_Å": 3.05}}, "charge_e": 0.09, "volume_Å³": 18.5, "moment_μB": 0.0, "atoms_near": "Ni -1.69 0.75 1.45; Ni 1.87 1.50 -0.50; Ni -1.08 -2.03 1.07; Zr 1.79 -0.84 -1.99; Zr 2.39 -1.05 1.07; Zr -2.60 -0.23 -1.09; Zr 1.35 1.63 2.15; Ni -2.01 2.33 -0.63; Zr -0.07 1.83 -2.57; Zr -0.16 -1.11 3.09; Ni -0.71 -2.52 -2.15; Ni -0.45 -0.53 -3.37; Zr 0.74 -3.35 -0.16"}, "moving_most_across_the_top": "Ni, 2.5 Å from the guest", "at_the_end": {"neighbours": {"Ni": {"count": 6, "shortest_Å": 2.44, "mean_Å": 2.74}, "Zr": {"count": 7, "shortest_Å": 2.78, "mean_Å": 3.07}}, "charge_e": 0.3, "volume_Å³": 17.8, "moment_μB": 0.0}, "jump_Å": 2.29, "neighbours_left_behind": 7, "other_atoms_that_moved_over_1_Å": ["Ni 2.2", "Ni 1.2"], "band": [[0.0, 0.0], [0.1, 0.07], [0.3, 0.34], [0.7, 0.78], [1.0, 0.87], [1.2, 0.93], [1.4, 1.02], [1.6, 0.78], [1.9, 0.53], [2.1, 0.58], [2.3, 0.56]], "band's_warnings": ["neb_end_point"], "other_bands'_tops_eV": ["1.08", "1.50 (unfinished)", "1.78 (unfinished)", "1.97 (unfinished)", "2.01 (unfinished)"], "moved_with_spin": false, "rise_in_the_cell's_pressure_from_start_to_top_GPa": 0.14}}, {"cell": 1, "solution_energy_eV": {"r²SCAN": 0.87, "PBEsol": 0.96, "RPBE": 0.93}, "barrier_eV": {"r²SCAN": 0.93, "PBEsol": 0.89, "RPBE": 0.78}, "top_over_the_element_eV": {"r²SCAN": 1.79, "PBEsol": 1.85, "RPBE": 1.71}, "end_over_start_eV": {"r²SCAN": -0.39, "PBEsol": -0.44, "RPBE": -0.41}, "log10_of_the_hop's_rate_per_s": {"100 °C": {"r²SCAN": 0.4, "PBEsol": 0.9, "RPBE": 2.3, "spread": 1.9}, "400 °C": {"r²SCAN": 6.2, "PBEsol": 6.5, "RPBE": 7.3, "spread": 1.1}}, "in_r²SCAN": {"start's_distance_from_the_void_Å": 1.3, "at_the_start": {"neighbours": {"Ni": {"count": 5, "shortest_Å": 2.47, "mean_Å": 2.69}, "Zr": {"count": 9, "shortest_Å": 2.69, "mean_Å": 3.26}}, "charge_e": 0.23, "volume_Å³": 18.3, "moment_μB": 0.0, "atoms_near": "Ni -0.10 -1.42 -2.01; Ni 1.59 -1.89 -0.18; Ni 0.49 0.87 2.45; Ni 1.37 2.23 0.54; Zr 2.08 0.53 -1.61; Zr -2.52 -0.27 1.08; Zr 0.06 -1.77 2.38; Ni -2.72 1.37 -0.88; Zr -0.38 2.92 -1.23; Zr 2.92 0.03 1.64; Zr -1.39 0.95 -2.95; Zr -2.58 -1.91 -1.55"}, "host_atoms_displaced_over_1_Å_at_the_start": {"Zr": 1}, "rise_in_the_cell's_pressure_on_insertion_GPa": 1.96, "estimated_change_at_a_relaxed_volume_eV": {"solution_energy": -0.14, "barrier": -0.01}, "at_the_top": {"neighbours": {"Ni": {"count": 6, "shortest_Å": 2.49, "mean_Å": 2.83}, "Zr": {"count": 8, "shortest_Å": 2.65, "mean_Å": 3.26}}, "charge_e": 0.37, "volume_Å³": 18.3, "moment_μB": 0.0, "atoms_near": "Ni 1.75 -1.59 0.77; Ni -0.12 -1.97 -1.59; Zr 2.43 0.80 -0.69; Ni 0.38 0.96 2.49; Zr -2.24 0.36 1.67; Ni 0.87 0.39 -2.80; Ni -2.59 1.41 -0.61; Zr -0.06 3.07 -0.46; Zr -2.55 -1.63 -0.77; Ni 1.66 2.53 1.24; Zr 0.13 -1.46 3.02; Zr 0.02 -3.57 0.35"}, "moving_most_across_the_top": "Ni, 2.5 Å from the guest", "at_the_end": {"neighbours": {"Ni": {"count": 4, "shortest_Å": 2.43, "mean_Å": 2.83}, "Zr": {"count": 9, "shortest_Å": 2.77, "mean_Å": 3.2}}, "charge_e": -0.19, "volume_Å³": 21.5, "moment_μB": 0.0}, "jump_Å": 2.74, "neighbours_left_behind": 7, "other_atoms_that_moved_over_1_Å": ["Ni 1.8", "Zr 1.6", "Ni 1.5", "Ni 1.4", "Ni 1.3", "Zr 1.2", "Ni 1.2", "Ni 1.1", "Ni 1.1", "Ni 1.1", "Zr 1.1", "Ni 1.0"], "band": [[0.0, 0.0], [0.1, 0.05], [0.4, 0.43], [1.0, 0.87], [1.6, 0.15], [1.8, -0.29], [1.8, -0.23], [2.1, -0.15], [2.6, -0.15], [2.8, -0.09], [2.7, -0.5]], "other_bands'_tops_eV": ["0.87", "0.87", "1.35 (unfinished)", "1.37 (unfinished)", "1.97 (unfinished)"], "moved_with_spin": false, "rise_in_the_cell's_pressure_from_start_to_top_GPa": 0.06}}, {"cell": 2, "took_the_site_of_a_host_atom": "Ni", "solution_energy_eV": {"r²SCAN": 0.49, "PBEsol": 0.5, "RPBE": 0.54}, "barrier_eV": {"r²SCAN": 1.37, "PBEsol": 1.42, "RPBE": 1.29}, "top_over_the_element_eV": {"r²SCAN": 1.87, "PBEsol": 1.92, "RPBE": 1.83}, "end_over_start_eV": {"r²SCAN": 0.87, "PBEsol": 0.93, "RPBE": 0.79}, "log10_of_the_hop's_rate_per_s": {"100 °C": {"r²SCAN": -5.7, "PBEsol": -6.2, "RPBE": -4.5, "spread": 1.7}, "400 °C": {"r²SCAN": 2.9, "PBEsol": 2.5, "RPBE": 3.5, "spread": 1.0}}, "in_r²SCAN": {"start's_distance_from_the_void_Å": 1.7, "at_the_start": {"neighbours": {"Ni": {"count": 4, "shortest_Å": 2.49, "mean_Å": 2.71}, "Zr": {"count": 8, "shortest_Å": 2.79, "mean_Å": 3.07}}, "charge_e": -0.09, "volume_Å³": 20.0, "moment_μB": 0.0, "atoms_near": "Ni 2.03 -1.15 0.88; Ni 0.27 2.53 0.63; Ni 1.24 1.67 -1.75; Zr 2.17 -0.74 -1.58; Zr -2.46 -0.13 1.33; Zr -1.42 1.94 -1.43; Ni 0.31 -1.65 2.48; Zr 0.12 1.13 2.83; Zr 0.21 -3.09 0.11; Zr -2.51 -1.20 -1.67; Zr 2.81 1.60 0.61; Zr -0.19 -0.21 -3.45; Ni -0.23 -2.61 -2.41"}, "host_atoms_displaced_over_1_Å_at_the_start": {"Ni": 1}, "rise_in_the_cell's_pressure_on_insertion_GPa": 1.46, "estimated_change_at_a_relaxed_volume_eV": {"solution_energy": -0.08, "barrier": -0.05}, "at_the_top": {"neighbours": {"Ni": {"count": 6, "shortest_Å": 2.58, "mean_Å": 2.75}, "Zr": {"count": 8, "shortest_Å": 2.8, "mean_Å": 3.22}}, "charge_e": 0.4, "volume_Å³": 18.6, "moment_μB": 0.0, "cell's_moment_μB": 0.4, "atoms_near": "Ni -0.10 -2.55 0.37; Ni 2.53 0.22 -0.54; Ni -1.68 -1.20 1.74; Ni 2.05 -1.36 1.32; Zr 1.71 1.47 1.67; Ni -1.76 1.60 -1.66; Ni -1.36 1.31 2.26; Zr -0.65 -0.82 -2.82; Zr -3.02 0.35 0.42; Zr -0.72 3.10 0.18; Zr 0.64 2.05 -2.50; Zr 0.37 -1.19 3.10; Zr 2.01 -2.65 -1.10; Ni 2.11 2.75 -0.51; Zr -2.42 -2.55 -0.59"}, "moving_most_across_the_top": "Ni, 2.6 Å from the guest", "at_the_end": {"neighbours": {"Ni": {"count": 6, "shortest_Å": 2.44, "mean_Å": 2.71}, "Zr": {"count": 8, "shortest_Å": 2.81, "mean_Å": 3.2}}, "charge_e": 0.37, "volume_Å³": 18.0, "moment_μB": 0.0}, "jump_Å": 2.26, "neighbours_left_behind": 5, "other_atoms_that_moved_over_1_Å": ["Ni 4.8", "Ni 2.2", "Zr 2.2", "Zr 1.2"], "band": [[0.0, 0.0], [0.5, 0.73], [1.1, 1.16], [1.7, 1.08], [1.9, 1.16], [2.2, 1.32], [2.4, 1.16], [2.4, 0.98], [2.3, 0.53], [2.3, 1.08], [2.3, 0.94]], "band's_warnings": ["neb_end_point"], "other_bands'_tops_eV": ["1.32", "1.96", "2.05", "1.57 (to no well)", "1.57 (to no well)", "2.14 (unfinished)"], "proposed_paths_that_gave_no_band": 2, "moved_with_spin": false, "rise_in_the_cell's_pressure_from_start_to_top_GPa": 0.43}}, {"cell": 2, "solution_energy_eV": {"r²SCAN": 1.26, "PBEsol": 1.29, "RPBE": 1.22}, "barrier_eV": {"r²SCAN": 0.72, "PBEsol": 0.53, "RPBE": 0.61}, "top_over_the_element_eV": {"r²SCAN": 1.99, "PBEsol": 1.82, "RPBE": 1.84}, "end_over_start_eV": {"r²SCAN": 0.12, "PBEsol": 0.01, "RPBE": 0.07}, "log10_of_the_hop's_rate_per_s": {"100 °C": {"r²SCAN": 3.1, "PBEsol": 5.7, "RPBE": 4.6, "spread": 2.6}, "400 °C": {"r²SCAN": 7.7, "PBEsol": 9.2, "RPBE": 8.6, "spread": 1.5}}, "in_r²SCAN": {"start's_distance_from_the_void_Å": 0.9, "at_the_start": {"neighbours": {"Ni": {"count": 4, "shortest_Å": 2.46, "mean_Å": 2.67}, "Zr": {"count": 8, "shortest_Å": 2.69, "mean_Å": 3.04}}, "charge_e": -0.24, "volume_Å³": 20.1, "moment_μB": 0.0, "atoms_near": "Ni -2.28 -0.88 0.26; Ni -1.44 -0.27 -2.05; Zr 0.19 2.53 -0.91; Zr 2.46 -1.13 0.49; Ni 0.85 -0.39 2.67; Zr -0.03 -2.39 -1.56; Ni 2.46 1.40 -0.55; Zr -0.56 -2.31 1.81; Zr -1.73 0.63 2.41; Zr 1.69 0.13 -2.65; Zr 1.44 2.20 1.91; Ni -1.76 2.80 1.04; Zr -3.08 1.61 -0.93"}, "host_atoms_displaced_over_1_Å_at_the_start": {"Ni": 2, "Zr": 1}, "rise_in_the_cell's_pressure_on_insertion_GPa": 1.65, "estimated_change_at_a_relaxed_volume_eV": {"solution_energy": -0.1, "barrier": 0.01}, "at_the_top": {"neighbours": {"Ni": {"count": 3, "shortest_Å": 2.62, "mean_Å": 2.72}, "Zr": {"count": 8, "shortest_Å": 2.55, "mean_Å": 3.08}}, "charge_e": -0.45, "volume_Å³": 21.4, "moment_μB": 0.0, "atoms_near": "Zr -0.03 2.39 -0.87; Ni -1.03 0.42 -2.37; Zr 0.01 -1.88 1.84; Ni -2.36 1.14 -0.26; Zr 0.56 -1.71 -1.99; Zr -1.06 1.36 2.18; Ni 1.47 0.15 2.52; Zr 2.92 -0.42 0.30; Ni 2.63 2.04 -0.66; Zr -2.62 -2.18 -0.65"}, "moving_most_across_the_top": "the guest", "at_the_end": {"neighbours": {"Ni": {"count": 4, "shortest_Å": 2.46, "mean_Å": 2.78}, "Zr": {"count": 6, "shortest_Å": 2.71, "mean_Å": 2.9}}, "charge_e": -0.25, "volume_Å³": 21.3, "moment_μB": 0.0}, "jump_Å": 2.16, "neighbours_left_behind": 6, "other_atoms_that_moved_over_1_Å": ["Ni 1.8", "Zr 1.5", "Ni 1.4", "Ni 1.4", "Zr 1.3", "Zr 1.1"], "band": [[0.0, 0.0], [0.1, 0.13], [0.2, 0.37], [0.3, 0.47], [0.4, 0.52], [0.5, 0.49], [0.5, 0.56], [0.6, 0.56], [0.9], [1.8, 0.21], [2.2, 0.01]], "other_bands'_tops_eV": ["0.60", "0.60", "0.68", "0.94", "1.23 (unfinished)", "1.34 (unfinished)"], "moved_with_spin": false, "rise_in_the_cell's_pressure_from_start_to_top_GPa": -0.06}}, {"cell": 3, "solution_energy_eV": {"r²SCAN": 0.78, "PBEsol": 0.71, "RPBE": 0.73}, "barrier_eV": {"r²SCAN": 0.81, "PBEsol": 0.65, "RPBE": 0.63}, "top_over_the_element_eV": {"r²SCAN": 1.59, "PBEsol": 1.36, "RPBE": 1.36}, "end_over_start_eV": {"r²SCAN": 0.21, "PBEsol": 0.06, "RPBE": 0.09}, "log10_of_the_hop's_rate_per_s": {"100 °C": {"r²SCAN": 2.0, "PBEsol": 4.1, "RPBE": 4.4, "spread": 2.4}, "400 °C": {"r²SCAN": 7.1, "PBEsol": 8.3, "RPBE": 8.5, "spread": 1.4}}, "in_r²SCAN": {"start's_distance_from_the_void_Å": 1.0, "at_the_start": {"neighbours": {"Ni": {"count": 6, "shortest_Å": 2.48, "mean_Å": 2.68}, "Zr": {"count": 6, "shortest_Å": 2.73, "mean_Å": 3.07}}, "charge_e": 0.28, "volume_Å³": 18.1, "moment_μB": 0.0, "atoms_near": "Ni 1.39 1.13 -1.71; Ni -2.47 -0.13 0.31; Ni 1.66 -1.90 0.87; Ni 1.82 -1.33 -1.47; Zr -0.65 -1.87 -1.87; Zr -0.89 1.97 1.76; Ni 1.60 2.05 1.07; Ni -0.06 2.88 -0.54; Zr 0.86 -0.37 2.88; Zr -1.20 -2.47 1.51; Zr 3.32 0.40 0.13; Zr -1.34 1.65 -2.65"}, "host_atoms_displaced_over_1_Å_at_the_start": {"Ni": 3, "Zr": 1}, "rise_in_the_cell's_pressure_on_insertion_GPa": 1.81, "estimated_change_at_a_relaxed_volume_eV": {"solution_energy": -0.12, "barrier": 0.04}, "at_the_top": {"neighbours": {"Ni": {"count": 5, "shortest_Å": 2.47, "mean_Å": 2.64}, "Zr": {"count": 8, "shortest_Å": 2.71, "mean_Å": 3.17}}, "charge_e": 0.17, "volume_Å³": 17.9, "moment_μB": 0.0, "atoms_near": "Ni 1.91 0.18 1.55; Ni -1.04 -0.03 2.25; Ni -1.07 -2.23 0.74; Ni -0.44 -0.25 -2.58; Zr 1.94 -1.89 -0.16; Zr -2.62 -0.43 -0.85; Zr -0.14 2.25 -1.81; Ni 1.19 2.75 0.62; Zr -1.79 2.48 0.71; Zr 2.49 0.53 -1.88; Zr -0.65 -2.77 -1.99; Ni -3.22 0.62 1.45; Zr 0.54 -2.26 2.74"}, "moving_most_across_the_top": "Ni, 3.6 Å from the guest", "at_the_end": {"neighbours": {"Ni": {"count": 6, "shortest_Å": 2.51, "mean_Å": 2.66}, "Zr": {"count": 7, "shortest_Å": 2.76, "mean_Å": 3.08}}, "charge_e": 0.35, "volume_Å³": 16.7, "moment_μB": 0.0}, "jump_Å": 2.27, "neighbours_left_behind": 6, "other_atoms_that_moved_over_1_Å": ["Ni 1.9", "Ni 1.3", "Ni 1.2", "Ni 1.1", "Zr 1.1", "Ni 1.0", "Ni 1.0"], "band": [[0.0, 0.0], [0.2, 0.18], [0.7, 0.4], [0.9, 0.46], [1.2, 0.61], [1.7, 0.72], [1.8, 0.73], [2.0, 0.87], [2.2, 0.76], [2.3, 0.41], [2.3, 0.13]], "other_bands'_tops_eV": ["0.95", "2.96 (unfinished)"], "moved_with_spin": false, "rise_in_the_cell's_pressure_from_start_to_top_GPa": -0.34}}, {"cell": 3, "took_the_site_of_a_host_atom": "Ni", "solution_energy_eV": {"r²SCAN": 0.36, "PBEsol": 0.41, "RPBE": 0.35}, "barrier_eV": {"r²SCAN": 1.27, "PBEsol": 0.99, "RPBE": 1.11}, "top_over_the_element_eV": {"r²SCAN": 1.63, "PBEsol": 1.39, "RPBE": 1.46}, "end_over_start_eV": {"r²SCAN": 1.1, "PBEsol": 0.72, "RPBE": 0.9}, "log10_of_the_hop's_rate_per_s": {"100 °C": {"r²SCAN": -4.2, "PBEsol": -0.4, "RPBE": -2.0, "spread": 3.8}, "400 °C": {"r²SCAN": 3.7, "PBEsol": 5.8, "RPBE": 4.9, "spread": 2.1}}, "host_settled_by_eV": {"r²SCAN": 0.12}, "in_r²SCAN": {"start's_distance_from_the_void_Å": 1.6, "at_the_start": {"neighbours": {"Ni": {"count": 6, "shortest_Å": 2.45, "mean_Å": 2.73}, "Zr": {"count": 8, "shortest_Å": 2.74, "mean_Å": 3.18}}, "charge_e": 0.35, "volume_Å³": 18.3, "moment_μB": 0.0, "atoms_near": "Ni -1.30 1.65 -1.25; Ni 2.28 1.12 0.34; Ni -0.04 0.27 -2.65; Ni 0.47 1.13 2.39; Zr -0.19 -2.55 0.96; Ni -1.00 -0.82 2.61; Zr -2.09 1.43 1.63; Zr 0.27 3.03 0.33; Ni -2.65 -1.38 0.76; Zr 2.06 -1.73 -1.66; Zr -1.04 -1.99 -2.44; Zr 1.98 1.46 -2.23; Zr 2.83 -1.04 1.49; Zr -3.29 0.14 -1.18"}, "host_atoms_displaced_over_1_Å_at_the_start": {"Ni": 1}, "rise_in_the_cell's_pressure_on_insertion_GPa": 1.7, "estimated_change_at_a_relaxed_volume_eV": {"solution_energy": -0.11, "barrier": 0.06}, "at_the_top": {"neighbours": {"Ni": {"count": 6, "shortest_Å": 2.44, "mean_Å": 2.69}, "Zr": {"count": 7, "shortest_Å": 2.55, "mean_Å": 3.18}}, "charge_e": 0.17, "volume_Å³": 17.9, "moment_μB": 0.0, "atoms_near": "Ni -1.20 0.90 -1.93; Ni -1.12 2.02 0.90; Ni 1.08 1.71 -1.47; Ni -1.96 -0.28 1.61; Zr 2.52 -0.39 -0.11; Zr -2.13 -1.59 -0.62; Ni -0.34 -2.39 1.56; Zr 0.16 0.02 3.08; Zr 0.79 -0.97 -2.98; Zr 0.78 -3.12 -0.71; Ni 2.18 1.24 2.16; Zr 1.13 3.27 0.79"}, "moving_most_across_the_top": "the guest", "at_the_end": {"neighbours": {"Ni": {"count": 6, "shortest_Å": 2.53, "mean_Å": 2.64}, "Zr": {"count": 7, "shortest_Å": 2.58, "mean_Å": 3.14}}, "charge_e": 0.26, "volume_Å³": 17.4, "moment_μB": 0.0}, "jump_Å": 2.9, "neighbours_left_behind": 7, "other_atoms_that_moved_over_1_Å": ["Ni 2.7", "Zr 1.3", "Zr 1.2"], "band": [[0.0, 0.0], [0.1, 0.15], [0.4, 0.26], [0.4, 0.27], [0.5, 0.16], [0.8, 0.5], [1.1, 0.85], [1.5, 1.13], [1.9, 1.15], [2.3, 1.27], [2.9, 1.12]], "other_bands'_tops_eV": ["1.54 (unfinished)", "2.25 (unfinished)", "2.26 (unfinished)", "2.84 (unfinished)", "3.08 (unfinished)"], "proposed_paths_that_gave_no_band": 1, "moved_with_spin": false, "rise_in_the_cell's_pressure_from_start_to_top_GPa": -0.53}}], "run_times": ["a search for paths on the learned potential PET-MAD-S 1.6 (101 atoms): 3,522 s on 16 vCPUs (Intel Xeon).", "r²SCAN relaxations and elastic bands in our DFT code, for a guest in a void, 19 runs (101 atoms): 41 to 157 s each on one H100.", "searches for saddles and their ends with a learned potential, and not DFT, 8 runs (101 atoms): 84 to 158 s each on one shared H100.", "searches for lower electronic states, and single points in r²SCAN, PBEsol and RPBE, in our DFT code, 7 runs (100 to 101 atoms): 42 to 166 s each on one H100.", "a search for paths on the learned potential PET-MAD-S 1.6, 2 runs (101 atoms): 1,180 to 1,976 s each on 4 vCPUs (AMD EPYC).", "r²SCAN relaxation of an element's crystal in our DFT code (1 atoms): 9 s on 8 vCPUs (AMD EPYC).", "PBEsol relaxation of an element's crystal in our DFT code (1 atoms): 7 s on 8 vCPUs (AMD EPYC).", "RPBE relaxation of an element's crystal in our DFT code (1 atoms): 6 s on 8 vCPUs (AMD EPYC).", "searches for lower electronic states, and single points in r²SCAN, PBEsol and RPBE, in our DFT code, 3 runs (100 atoms): 38 to 57 s each on one H200."]}